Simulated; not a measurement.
{"formula": "ScZrMoO6", "space_group": "P4_2nm", "property": "electronic permittivity and Born charges", "method": {"name": "HSE06 perturbation theory, with the ions held, on the structure from r²SCAN+U (U = 2.7 eV on Mo), in its magnetic order and averaged over that order's domains", "program": "dft", "known_error": "In our tests of HSE06 on 15 magnetic insulators, beside four in which it gave no value or didn't finish, the electronic permittivity was typically 6% from the measured one, and no crystal's mean error was much over 10%, except in two compounds of Eu, whose values were 20 and 51% too high, but no tested crystal had a moment on a 4d or 5d metal."}, "notes": ["The indices and the reflectance, at normal incidence, hold well below the gap and above the vibrations, and the polarisability is by Clausius and Mossotti's relation. A single permittivity is a mean over directions, and the single index and the reflectance follow from the mean electronic permittivity. The principal indices are listed lowest first, and the birefringence is their spread.", "Tensors have x along a and y in the plane of a and b, and a Born tensor is that of the atom at its site's listed position, with a row for each direction of the field. An element's sites are numbered in the structure's order.", "The structure's stability wasn't tested in HSE06.", "The remaining notes are on the crystal's structure and ground state.", "The gap in r²SCAN+U may be too narrow, but a U on Mo or W can also open a gap in a crystal that is really a metal.", "r²SCAN+U can choose the wrong magnetic order, or give one to a crystal that really has none.", "A U can give moments to a compound with one d electron that really has none, as it does the metal SrVO₃, and VO₂, whose ions really pair."], "caution": "Some of these results are doubtful; see the notes after them.", "structure": {"cell": {"a": 4.751, "c": 9.599}, "sites": [["Sc", "2a", 0, 0, 0], ["Zr", "2a", 0, 0, 0.3408], ["Mo", "2a", 0, 0, 0.6703], ["O", "4c", 0.1926, 0.1926, 0.8297], ["O", "4c", 0.1921, 0.1921, 0.509], ["O", "4c", 0.2143, 0.2143, 0.1713]], "relaxed_in": "r²SCAN+U (U = 2.7 eV on Mo)", "starting_structure": "a calculated one from the Alexandria database"}, "values": {"electronic_permittivity": 5.06, "refractive_index": 2.25, "principal_refractive_indices": [2.23, 2.23, 2.29], "birefringence": 0.06, "reflectance_below_the_gap": 0.148, "electronic_polarisability_Å3_per_formula_unit": 14.9, "electronic_permittivity_tensor": [[4.97, 0, 0], [0, 4.97, 0], [0, 0, 5.24]], "born_charges_e": [{"site": "Sc", "mean": 4.43, "tensor": [[4.39, -0.43, 0], [-0.43, 4.39, 0], [0, 0, 4.5]]}, {"site": "Zr", "mean": 6.07, "tensor": [[5.94, -0.62, 0], [-0.62, 5.94, 0], [0, 0, 6.34]]}, {"site": "Mo", "mean": 6.95, "tensor": [[6.77, -1.5, 0], [-1.5, 6.77, 0], [0, 0, 7.32]]}, {"site": "O1", "mean": -2.88, "tensor": [[-2.8, -1.45, -0.55], [-1.45, -2.8, -0.55], [-0.67, -0.67, -3.03]]}, {"site": "O2", "mean": -2.81, "tensor": [[-2.43, -1.1, 0.28], [-1.1, -2.43, 0.28], [0.38, 0.38, -3.57]]}, {"site": "O3", "mean": -3.04, "tensor": [[-3.32, -2.07, 0.27], [-2.07, -3.32, 0.27], [0.23, 0.23, -2.48]]}]}, "ground_state": {"method": "r²SCAN+U", "program": "dft", "energy_above_hull_meV_per_atom": 57, "magnetic_order": "antiferromagnetic"}, "notes_on_the_results": {"notes": ["Those differ slightly, which adds to the error of any difference between the runs, and can by itself fail a check.", "The field's k-mesh was a little too coarse. So HSE06's response is corrected by half of the change that PBEsol+U shows from that mesh to a converged one, since HSE06's electronic permittivity changed by about that share in our tests. Uncorrected, the mean electronic permittivity is 5.01."]}, "run_times": {"this_property": ["HSE06 single point (36 atoms, 12 k-points, spin-polarised): 8.0 min on 16 vCPUs (Intel Xeon).", "HSE06 DFPT permittivity and Born charges with their ground state (36 atoms, 12 k-points, spin-polarised): 1.7 h on 32 vCPUs (Intel Xeon).", "PBEsol+U single point, 2 runs (36 atoms, 24 k-points, spin-polarised): 34 to 37 s each on 4 vCPUs (AMD EPYC).", "PBEsol+U single point (36 atoms, 90 k-points, spin-polarised): 39 s on 16 vCPUs (Intel Xeon).", "PBEsol+U search for the lowest filling of the orbitals (36 atoms, 12 k-points, spin-polarised, light settings): 2.9 min on 4 vCPUs (AMD EPYC).", "PBEsol+U single point with band energies, 3 runs (36 atoms, 90 k-points, spin-polarised): from 27 s (bands at 9 k-points) to 75 s (bands at 24 k-points) on 16 vCPUs, summing to 2.8 min.", "PBEsol+U DFPT permittivity and Born charges with their ground state (36 atoms, 12 k-points, spin-polarised): 4.0 min on 16 vCPUs (Intel Xeon).", "PBEsol+U DFPT permittivity and Born charges with their ground state (36 atoms, 32 k-points, further k-points of its own for the field's response, spin-polarised): 70 s on 16 vCPUs (Intel Xeon).", "Together these used 60 vCPU-hours."]}}